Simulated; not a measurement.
{"formula": "YPdGa6", "space_group": "P4/mmm", "property": "electric field gradients and quadrupole couplings", "method": {"name": "r²SCAN", "program": "our DFT code", "known_error": "In our tests on 74 crystals, 83 quadrupole couplings of various elements lay typically 10% from the measured ones, and within 25% four times in five, though small ones can be far off."}, "notes": ["The gradients are for atoms at rest. Vzz is the tensor's principal value of largest size. A coupling is the size of eQVzz/h, for the isotope's tabulated quadrupole moment Q (Stone, IAEA, INDC(NDS)-0833, 2021). A site's number counts its element's sites in the structure's order.", "The gradient at Pd is what is left of large parts that cancel. In our repeats of gradients over 0.3 × 10²¹ V/m² that passed our other checks, our DFT code's and VASP's sizes differed by over a quarter at 3 of 36 sites of Pd and 12 of 55 of Pt."], "caution": "Some of these results are doubtful; see the notes after them.", "values": {"sites": {"Y": {"Vzz_1e21_V_per_m2": 2.87, "asymmetry": 0.0}, "Pd": {"Vzz_1e21_V_per_m2": 2.68, "asymmetry": 0.0, "isotope": "105Pd", "quadrupole_coupling_size_MHz": 42.8, "highest_NQR_line_MHz": 12.8}, "Ga1": {"Vzz_1e21_V_per_m2": -2.92, "asymmetry": 0.0, "Vzz_axis": "along c (towards a neighbouring Ga)", "isotope": "69Ga", "quadrupole_coupling_size_MHz": 12.1, "highest_NQR_line_MHz": 6.04}, "Ga2": {"Vzz_1e21_V_per_m2": 5.52, "asymmetry": 0.04, "Vzz_axis": "at right angles to c", "isotope": "69Ga", "quadrupole_coupling_size_MHz": 22.8, "highest_NQR_line_MHz": 11.4}}}, "structure": {"cell": {"a": 4.287, "c": 7.964}, "sites": [["Y", "1a", 0, 0, 0], ["Pd", "1b", 0, 0, 0.5], ["Ga", "2h", 0.5, 0.5, 0.1489], ["Ga", "4i", 0, 0.5, 0.3264]], "relaxed_in": "r²SCAN", "starting_structure": "a calculated one from the Open Quantum Materials Database"}, "ground_state": {"method": "r²SCAN", "program": "our DFT code", "energy_above_hull_meV_per_atom": 18, "magnetic_order": "none"}, "notes_on_the_results": {"notes": ["By Löwdin's projections, Ga1's p orbital along the axis of Vzz holds 0.80 electrons, and the two across it 0.79 each on average; Ga2's p orbital along the axis of Vzz holds 0.58 electrons, and the two across it 0.75 each on average. These counts move charge from anions to cations, so they compare only between sites with like neighbours, and to about 0.03 electron. In our tests an imbalance of under 0.2 electron followed the gradient poorly.", "At Y and Pd, a coarser mesh of k-points may change the gradient by up to a quarter, or by 0.04 × 10²¹ V/m² where it is small."]}, "run_times": {"this_property": ["Our DFT code, r²SCAN single point with electric field gradients (8 atoms, 2,700 k-points): 16 s on 16 vCPUs (AMD EPYC).", "Our DFT code, r²SCAN single point with electric field gradients (8 atoms, 1,280 k-points): 30 s on 4 vCPUs (AMD EPYC).", "Our DFT code, r²SCAN single point (8 atoms, 576 k-points): 20 s on 4 vCPUs (AMD EPYC).", "Together these used 7.6 vCPU-minutes."]}}